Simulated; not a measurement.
{"formula": "Ti6CuZn5", "space_group": "Cmmm", "property": "plasma frequency and Fermi velocity", "method": {"name": "r²SCAN", "program": "The DFT code and BoltzTraP2 26.3.1", "known_error": "In our tests on 28 metals, its plasma frequencies missed the measured ones by 13% in the median and were mostly too high, most of all in the magnets Fe and FeSn, at 1.7 and 2.6 times the measured."}, "notes": ["BoltzTraP2 interpolated the bands from 3381 irreducible k-points. The sums over the Fermi surface are at 300 K, without spin–orbit coupling. The plasma frequency is Drude's, unscreened. All electrons are taken to have one mean free path λ, which isn't calculated. Correlations that make electrons heavier are left out.", "These are the figures of the magnetic order that is given, and can change much with that order.", "The remaining notes are on the crystal's structure and ground state.", "r²SCAN can give a metal moments that are too large, or that the real one lacks, and can choose the wrong order."], "values": {"plasma_frequency_eV": 2.41, "rms_fermi_velocity_1e5_m_per_s": 3.43, "resistivity_times_mean_free_path_1e-16_ohm_m2": 30.0, "lowest_plasma_frequency_eV": 1.5, "highest_plasma_frequency_eV": 2.84, "resistivity_times_mean_free_path_along_best_axis_1e-16_ohm_m2": 21.8, "resistivity_times_mean_free_path_along_worst_axis_1e-16_ohm_m2": 72.5}, "structure": {"cell": {"a": 4.359, "b": 13.074, "c": 6.421}, "sites": [["Ti", "4k", 0, 0, 0.2455], ["Ti", "8n", 0, 0.3356, 0.2468], ["Cu", "2b", 0.5, 0, 0], ["Zn", "2c", 0.5, 0, 0.5], ["Zn", "4i", 0, 0.1672, 0], ["Zn", "4j", 0, 0.1683, 0.5]], "relaxed_in": "r²SCAN", "starting_structure": "a calculated one from the Alexandria database"}, "ground_state": {"method": "r²SCAN", "program": "dft", "energy_above_hull_meV_per_atom": 39, "magnetic_order": "antiferromagnetic"}, "notes_on_the_results": {"notes": ["The plasma frequency is 2.84 eV along a, 2.67 along b and 1.50 along c, with a root mean square of 2.41. On their own k-mesh, these sums have 0.29 states per eV and atom at the Fermi level.", "The resistivity times λ is 21.8 × 10⁻¹⁶ Ω m² along a, 24.8 along b and 72.5 along c, with a harmonic mean of 30.0."]}, "run_times": {"this_property": ["r²SCAN single point with band energies, 13 runs (12 atoms, 480 k-points, spin-polarised): from 38 s (bands at 83 k-points) to 1.7 min (bands at 846 k-points) on 16 vCPUs (AMD EPYC), summing to 16 min.", "BoltzTraP2, band interpolation and Boltzmann transport, 4 runs (12 atoms, 14 bands): from 7 s (83 irreducible k-points) to 20 s (1,222 irreducible k-points) on 4 vCPUs (AMD EPYC), summing to 45 s.", "BoltzTraP2, band interpolation and Boltzmann transport (12 atoms, 14 bands, 3,381 irreducible k-points): 40 s on 32 vCPUs (AMD EPYC).", "Together these used 4.7 vCPU-hours."]}}